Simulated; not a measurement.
{"formula": "TiFeNi14", "space_group": "P4/mmm", "property": "plasma frequency and Fermi velocity", "method": {"name": "r²SCAN", "program": "The DFT code and BoltzTraP2 26.3.1", "known_error": "In our tests on 28 metals, its plasma frequencies missed the measured ones by 13% in the median and were mostly too high, most of all in the magnets Fe and FeSn, at 1.7 and 2.6 times the measured."}, "notes": ["BoltzTraP2 interpolated the bands from 735 irreducible k-points. The sums over the Fermi surface are at 300 K, without spin–orbit coupling. The plasma frequency is Drude's, unscreened. All electrons are taken to have one mean free path λ, which isn't calculated. Correlations that make electrons heavier are left out.", "These are the figures of the magnetic order that is given, and can change much with that order.", "The remaining notes are on the crystal's structure and ground state.", "r²SCAN puts the magnetic metals Cr, Fe and Co too low in energy beside many of their compounds, so one that has been made can seem unstable, most of all where that element is among its competing phases.", "r²SCAN can give a metal moments that are too large, or that the real one lacks, and can choose the wrong order."], "values": {"plasma_frequency_eV": 3.75, "rms_fermi_velocity_1e5_m_per_s": 2.28, "resistivity_times_mean_free_path_1e-16_ohm_m2": 11.0, "lowest_plasma_frequency_eV": 3.1, "highest_plasma_frequency_eV": 4.04, "resistivity_times_mean_free_path_along_best_axis_1e-16_ohm_m2": 10.1, "resistivity_times_mean_free_path_along_worst_axis_1e-16_ohm_m2": 13.3, "spin_polarisation_of_current_percent": 40}, "structure": {"cell": {"a": 4.972, "c": 7.021}, "sites": [["Ti", "1a", 0, 0, 0], ["Fe", "1c", 0.5, 0.5, 0], ["Ni", "1b", 0, 0, 0.5], ["Ni", "1d", 0.5, 0.5, 0.5], ["Ni", "2e", 0, 0.5, 0.5], ["Ni", "2f", 0, 0.5, 0], ["Ni", "8r", 0.252, 0.252, 0.2539]], "relaxed_in": "r²SCAN", "starting_structure": "a calculated one from the Alexandria database"}, "ground_state": {"method": "r²SCAN", "program": "dft", "energy_above_hull_meV_per_atom": 43, "magnetic_order": "ferromagnetic"}, "notes_on_the_results": {"notes": ["The plasma frequency is 4.04 eV in the ab plane and 3.10 along c, with a root mean square of 3.75.", "The resistivity times λ is 10.1 × 10⁻¹⁶ Ω m² in the ab plane and 13.3 along c, with a harmonic mean of 11.0.", "The mean plasma frequency is 3.14 eV for the majority spin and 2.05 eV for the minority spin, which add in squares. In these sums the two spins have 0.15 and 0.97 states per eV and atom, with root-mean-square velocities of 5.27 and 1.34 × 10⁵ m/s. With one relaxation time, the current's spin polarisation is 40%, in favour of the majority spin."]}, "run_times": {"this_property": ["r²SCAN single point with band energies, 13 runs (16 atoms, 1,210 k-points, spin-polarised): from 43 s (bands at 126 k-points) to 1.9 min (bands at 160 k-points) on 16 vCPUs, summing to 14 min.", "BoltzTraP2, band interpolation and Boltzmann transport, 4 runs (16 atoms, 25 bands): from 8 s (60 irreducible k-points) to 16 s (735 irreducible k-points) on 4 vCPUs (AMD EPYC), summing to 42 s.", "Together these used 3.7 vCPU-hours."]}}